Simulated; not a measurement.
{"formula": "NbMoPt6", "space_group": "Pmm2", "property": "electric field gradients and quadrupole couplings", "method": {"name": "r²SCAN", "program": "dft", "known_error": "These runs use's own PAW data, which differ from the ground state's."}, "notes": ["The gradients are for atoms at rest. Vzz is the tensor's principal value of largest size. A coupling is the size of eQVzz/h, for the isotope's tabulated quadrupole moment Q (Stone, IAEA, INDC(NDS)-0833, 2021). A site's number counts its element's sites in the structure's order.", "Spin–orbit coupling is left out, which can move the gradients at and beside Pt. In our tests it moved some heavy elements' by next to nothing, and Bi's in Bi₂Se₃ by over half."], "caution": "Some of these results are doubtful; see the notes after them.", "structure": {"cell": {"a": 4.58, "b": 5.526, "c": 4.874}, "sites": [["Nb", "1a", 0, 0, 0], ["Mo", "1d", 0.5, 0.5, 0.3186], ["Pt", "1b", 0, 0.5, 0.0118], ["Pt", "1c", 0.5, 0, 0.3166], ["Pt", "2g", 0, 0.2533, 0.4967], ["Pt", "2h", 0.5, 0.2525, 0.8227]], "relaxed_in": "r²SCAN", "starting_structure": "a guess, made by putting other elements into another crystal's structure, and relaxing or resizing it with learned potentials"}, "values": {"sites": {"Nb": {"Vzz_1e21_V_per_m2": 3.78, "asymmetry": 0.2, "isotope": "93Nb", "quadrupole_coupling_size_MHz": 29.2, "highest_NQR_line_MHz": 4.85}, "Mo": {"Vzz_1e21_V_per_m2": -1.9, "asymmetry": 0.62, "isotope": "95Mo", "quadrupole_coupling_size_MHz": 1.01, "highest_NQR_line_MHz": 0.285}, "Pt1": {"Vzz_1e21_V_per_m2": 12.9, "asymmetry": 0.63, "Vzz_axis": "along b (towards a neighbouring Nb)"}, "Pt2": {"Vzz_1e21_V_per_m2": 6.03, "asymmetry": 0.91, "Vzz_axis": "along b (towards a neighbouring Mo)"}, "Pt3": {"Vzz_1e21_V_per_m2": -4.2, "asymmetry": 0.01, "Vzz_axis": "along its bonds to Nb and Pt"}, "Pt4": {"Vzz_1e21_V_per_m2": -1.38, "asymmetry": 0.11, "Vzz_axis": "along its bonds to Mo and Pt"}}}, "ground_state": {"method": "r²SCAN", "program": "dft", "energy_above_hull_meV_per_atom": 11, "magnetic_order": "none"}, "notes_on_the_results": {"notes": ["By Löwdin's projections in the DFT code, Pt1's d orbitals hold 8.93 electrons, and dxy + dx²−y² − (dxz + dyz)/2 − dz² is +0.01, with z along the axis of Vzz; Pt2's d orbitals hold 8.92 electrons, and dxy + dx²−y² − (dxz + dyz)/2 − dz² is +0.05, with z along the axis of Vzz; Pt3's d orbitals hold 8.90 electrons, and dxy + dx²−y² − (dxz + dyz)/2 − dz² is +0.01, with z along the axis of Vzz. These counts move charge from anions to cations, so they compare only between sites with like neighbours, and to about 0.03 electron. A positive imbalance makes Vzz more positive, but uneven p orbitals, which aren't counted, often outweigh it.", "The gradient at Pt1, Pt2, Pt3 and Pt4 is what is left of large parts that cancel.", "At Nb and Mo, a coarser mesh of k-points may change the gradient by up to a quarter, or by 0.04 × 10²¹ V/m² where it is small.", "We haven't compared a gradient at Pt1, Pt2, Pt3 and Pt4 with measurement, so the known error doesn't cover it.", "Where the asymmetry is near 1, Vzz's sign and axis say little."]}, "run_times": {"this_property": ["r²SCAN single point with electric field gradients (8 atoms, 3,120 k-points): 3.8 min on 4 vCPUs (Intel Xeon).", "r²SCAN single point with electric field gradients on a coarser k-mesh as a check (8 atoms, 1,440 k-points): 46 s on 4 vCPUs (Intel Xeon).", "r²SCAN single point (8 atoms, 756 k-points): 64 s on 4 vCPUs (AMD EPYC).", "Together these used 23 vCPU-minutes."]}}